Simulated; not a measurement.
{"material": "amorphous Sr₀.₈Ca₀.₂O₁ on 4H-SiC", "family": "amorphous insulators on GaN and silicon carbide", "design": {"channel": "4H-SiC", "host": "Sr", "guest": "Ca", "share": 0.2, "nitrogen": 0}, "what": "one cell of amorphous Sr₀.₈Ca₀.₂O₁", "formula": "Ca10Sr40O50", "method": "Quenched from the melt with the learned potential PET-MAD, which also gave the vibrations, and relaxed with its cell in r²SCAN (our DFT code). The gap with vibrations is from one snapshot, so its difference from the gap at rest is noisy. A gap is at Γ. It passes over one filled level for every 20 anions, and up to as many empty ones that are spread over fewer than ten atoms. Our DFT code is version 0.2.0, and VASP is version 6.6.1, in our patched build r10. PET-MAD gives forces in two ways, as the gradient of its energy and by a quicker direct prediction, which needn't agree with it. This cell was quenched with the gradient, and the glasses in the method's own check against measurements with the direct forces. The optical permittivity is from r²SCAN in VASP.", "check_against_measurements": {"summary": "Barriers for holes were compared with 18 photoemission values from three groups, mostly of simple oxides on GaN. A change of insulator within one group's values was 0.63 eV off, against 1.03 eV for predicting no change, but among the metal oxides alone it was hardly better than predicting no change. Barriers for electrons failed the same check (1.6 eV off, no better than no change), and oxynitrides, the interface's own dipole and the other properties are unchecked.", "properties": {"barrier for holes": {"bar": "missed, with an error in a change of 0.63 eV, where 0.5 was allowed and predicting no change gives 1.03", "least_change_taken_as_resolved": "0.65 eV"}}, "failed": {"barrier for electrons": "an error in a change of 1.63 eV, against a bar of 0.50 and 1.60 for predicting no change"}}, "known_limit": "Against 12 measured cases on GaN and SiC, ten of this method's conduction edges were within about 0.8 eV, as often high as low. MgO's was about 3 eV too low, and that of an oxide of Al and Ti 1.5 eV too high. So a change in the barrier for electrons between insulators was no better than predicting none.", "caveats": ["By our own rule, a cell is partly crystallised if its cations' strongest Bragg peak is over half a perfect crystal's. Glassy ones have 0.15 to 0.4 of it, and some lie between.", "The hybrid's gaps of these glasses can miss those of real films by about 2 eV either way. Silica's is 9.9 eV against a measured 8.9 (Afanas'ev and Stesmans, 2000), and MgO's barriers on GaN are 2.3 eV for holes and 0.1 for electrons, against a measured 1.2 and 2.8 (Supardan and colleagues, 2019)."], "quench_ps": 14.1, "partly_crystallised": false, "density_g_cm3": 4.072, "optical_permittivity_zz": 3.404, "gap_ev": {"r2scan": 2.206, "hse06": 3.116, "dielectric_dependent_pbe0": 4.188, "dielectric_dependent_pbe0_with_vibrations": 4.095}, "cations": {"Ca": {"anions_around": 4.7, "median_bond_angstrom": 2.322}, "Sr": {"anions_around": 5.2, "median_bond_angstrom": 2.512}}, "largest_force_left_ev_angstrom": 0.031, "structure_from_learned_potential": {"lattice_angstrom": [[12.472, 0.0, 0.0], [0.0, 12.472, 0.0], [0.0, 0.0, 12.472]], "sites_fractional": [["Ca", 0.7549, 0.4227, 0.1259], ["O", 0.3421, 0.6803, 0.4129], ["O", 0.4863, 0.9043, 0.8843], ["Sr", 0.7524, 0.3172, 0.474], ["Sr", 0.2361, 0.4066, 0.6506], ["Sr", 0.499, 0.2155, 0.6413], ["Sr", 0.7618, 0.1578, 0.7317], ["Sr", 0.8043, 0.9139, 0.0597], ["O", 0.0326, 0.6131, 0.8921], ["O", 0.1519, 0.2277, 0.6034], ["O", 0.7324, 0.8186, 0.6867], ["Sr", 0.6801, 0.682, 0.0844], ["O", 0.9202, 0.0467, 0.6587], ["Sr", 0.179, 0.0366, 0.2593], ["O", 0.6906, 0.0071, 0.1917], ["Sr", 0.6715, 0.6145, 0.614], ["Sr", 0.3479, 0.9296, 0.7425], ["O", 0.2456, 0.7979, 0.6263], ["Ca", 0.5989, 0.7856, 0.8067], ["Sr", 0.6677, 0.4685, 0.8537], ["O", 0.1521, 0.8844, 0.3955], ["O", 0.2239, 0.8498, 0.8782], ["Sr", 0.9169, 0.1506, 0.9699], ["O", 0.1559, 0.3917, 0.2994], ["Sr", 0.3684, 0.7931, 0.9944], ["Ca", 0.1745, 0.2607, 0.9741], ["Sr", 0.2674, 0.7365, 0.2268], ["O", 0.3519, 0.1119, 0.3325], ["Sr", 0.0625, 0.3079, 0.4545], ["Ca", 0.7185, 0.8701, 0.3134], ["Ca", 0.0365, 0.1657, 0.73], ["O", 0.6555, 0.1596, 0.5576], ["Sr", 0.8625, 0.8078, 0.539], ["Sr", 0.4705, 0.2781, 0.9425], ["Ca", 0.1385, 0.7324, 0.77], ["Ca", 0.5858, 0.044, 0.9199], ["O", 0.9759, 0.7543, 0.6904], ["Sr", 0.9893, 0.8138, 0.2783], ["O", 0.3748, 0.3416, 0.5247], ["O", 0.6309, 0.5418, 0.2274], ["Sr", 0.473, 0.519, 0.1002], ["O", 0.4826, 0.8195, 0.647], ["Sr", 0.0302, 0.5326, 0.3456], ["O", 0.0976, 0.6574, 0.2169], ["O", 0.7983, 0.5328, 0.9845], ["Sr", 0.527, 0.7049, 0.3413], ["Sr", 0.9381, 0.4336, 0.8836], ["Sr", 0.3493, 0.2361, 0.1837], ["O", 0.533, 0.9086, 0.3754], ["O", 0.6387, 0.2559, 0.3168], ["Sr", 0.0159, 0.3084, 0.1869], ["Sr", 0.149, 0.976, 0.0062], ["Sr", 0.3865, 0.6585, 0.65], ["O", 0.7735, 0.0414, 0.9011], ["O", 0.8114, 0.522, 0.7265], ["Sr", 0.6566, 0.1929, 0.1392], ["Sr", 0.5405, 0.4099, 0.3507], ["O", 0.9672, 0.683, 0.4456], ["O", 0.9049, 0.2616, 0.8102], ["O", 0.1755, 0.1776, 0.1243], ["Sr", 0.859, 0.6728, 0.8304], ["O", 0.6004, 0.3837, 0.023], ["Sr", 0.8775, 0.0836, 0.2581], ["Sr", 0.0206, 0.0132, 0.4941], ["O", 0.3153, 0.3702, 0.005], ["O", 0.9806, 0.9742, 0.1257], ["Sr", 0.4765, 0.9556, 0.1807], ["O", 0.7439, 0.7874, 0.9323], ["Ca", 0.1522, 0.7227, 0.4953], ["Ca", 0.2943, 0.179, 0.4935], ["O", 0.5597, 0.6071, 0.7759], ["Sr", 0.2962, 0.4814, 0.4031], ["O", 0.695, 0.7412, 0.449], ["Sr", 0.348, 0.8922, 0.4765], ["O", 0.0297, 0.1469, 0.358], ["O", 0.3844, 0.4279, 0.2381], ["O", 0.8432, 0.2422, 0.1225], ["Sr", 0.6145, 0.9095, 0.5635], ["O", 0.1454, 0.5133, 0.5225], ["O", 0.4013, 0.0627, 0.5769], ["Sr", 0.9656, 0.6061, 0.0842], ["O", 0.6557, 0.4825, 0.4794], ["O", 0.8975, 0.482, 0.2164], ["O", 0.2851, 0.9094, 0.1394], ["O", 0.5761, 0.1886, 0.8094], ["Sr", 0.9649, 0.5505, 0.6022], ["O", 0.8127, 0.7581, 0.1973], ["O", 0.0969, 0.1216, 0.8888], ["Ca", 0.2253, 0.4649, 0.1473], ["O", 0.508, 0.7596, 0.1538], ["O", 0.2504, 0.5694, 0.7493], ["Sr", 0.8695, 0.9121, 0.7813], ["O", 0.489, 0.131, 0.0637], ["O", 0.8712, 0.9373, 0.3899], ["O", 0.077, 0.4062, 0.0261], ["Sr", 0.781, 0.5834, 0.3511], ["O", 0.3054, 0.6171, 0.0728], ["Sr", 0.2101, 0.5376, 0.9261], ["Sr", 0.5455, 0.1057, 0.3984], ["O", 0.9119, 0.4188, 0.4708]]}, "structure_after_r2scan": {"lattice_angstrom": [[12.422, 0.398, 0.191], [0.398, 12.213, -0.09], [0.191, -0.09, 12.665]], "sites_fractional": [["Ca", 0.7657, 0.4243, 0.1244], ["O", 0.3427, 0.6737, 0.4125], ["O", 0.4751, 0.9093, 0.8775], ["Sr", 0.7496, 0.3185, 0.4826], ["Sr", 0.2241, 0.3932, 0.6494], ["Sr", 0.4907, 0.2104, 0.643], ["Sr", 0.755, 0.1576, 0.7333], ["Sr", 0.8055, 0.9198, 0.0654], ["O", 0.0303, 0.6211, 0.8942], ["O", 0.1414, 0.2143, 0.5924], ["O", 0.7255, 0.8326, 0.6916], ["Sr", 0.6845, 0.687, 0.089], ["O", 0.9183, 0.0434, 0.659], ["Sr", 0.1789, 0.0387, 0.2586], ["O", 0.6853, 0.0103, 0.2042], ["Sr", 0.6667, 0.6221, 0.6156], ["Sr", 0.3386, 0.9236, 0.7426], ["O", 0.2431, 0.7926, 0.6279], ["Ca", 0.5939, 0.7845, 0.8076], ["Sr", 0.6786, 0.4629, 0.8537], ["O", 0.158, 0.8872, 0.394], ["O", 0.2223, 0.8409, 0.878], ["Sr", 0.9147, 0.1572, 0.9653], ["O", 0.166, 0.3804, 0.2933], ["Sr", 0.369, 0.7943, 0.993], ["Ca", 0.1788, 0.259, 0.972], ["Sr", 0.278, 0.736, 0.2273], ["O", 0.359, 0.1074, 0.3253], ["Sr", 0.0592, 0.3122, 0.4501], ["Ca", 0.7235, 0.8685, 0.3182], ["Ca", 0.0319, 0.161, 0.7265], ["O", 0.6529, 0.1595, 0.5572], ["Sr", 0.8602, 0.8195, 0.5406], ["Sr", 0.4765, 0.287, 0.9483], ["Ca", 0.1333, 0.7299, 0.7694], ["Ca", 0.5816, 0.0385, 0.9189], ["O", 0.9705, 0.7524, 0.6913], ["Sr", 0.9946, 0.8169, 0.2758], ["O", 0.367, 0.3271, 0.5275], ["O", 0.6403, 0.5432, 0.2307], ["Sr", 0.4818, 0.5303, 0.1053], ["O", 0.4839, 0.8006, 0.6444], ["Sr", 0.0358, 0.5347, 0.3424], ["O", 0.1123, 0.6443, 0.2118], ["O", 0.803, 0.5358, 0.9828], ["Sr", 0.5339, 0.6995, 0.3493], ["Sr", 0.9479, 0.4375, 0.8774], ["Sr", 0.3376, 0.2423, 0.1849], ["O", 0.5347, 0.9031, 0.3772], ["O", 0.6623, 0.2526, 0.3189], ["Sr", 0.0202, 0.3054, 0.1841], ["Sr", 0.146, 0.9792, 0.008], ["Sr", 0.3875, 0.6427, 0.6586], ["O", 0.7723, 0.0493, 0.9087], ["O", 0.8125, 0.5294, 0.7248], ["Sr", 0.657, 0.1974, 0.1341], ["Sr", 0.5508, 0.4123, 0.3397], ["O", 0.9794, 0.6943, 0.443], ["O", 0.8924, 0.2667, 0.8062], ["O", 0.1732, 0.1708, 0.1172], ["Sr", 0.8528, 0.6763, 0.8351], ["O", 0.6107, 0.3837, 0.0272], ["Sr", 0.8658, 0.0963, 0.2633], ["Sr", 0.0177, 0.0193, 0.4889], ["O", 0.3104, 0.3686, 0.0083], ["O", 0.9789, 0.9756, 0.1279], ["Sr", 0.4713, 0.9585, 0.1888], ["O", 0.729, 0.7986, 0.9382], ["Ca", 0.1567, 0.725, 0.4932], ["Ca", 0.2963, 0.1651, 0.4902], ["O", 0.5582, 0.602, 0.7833], ["Sr", 0.2988, 0.471, 0.4044], ["O", 0.7051, 0.7419, 0.4544], ["Sr", 0.35, 0.8803, 0.4799], ["O", 0.0213, 0.1533, 0.3525], ["O", 0.3907, 0.4329, 0.2358], ["O", 0.8455, 0.2444, 0.1217], ["Sr", 0.599, 0.9153, 0.5688], ["O", 0.1392, 0.499, 0.519], ["O", 0.4065, 0.0499, 0.5785], ["Sr", 0.9688, 0.6056, 0.0848], ["O", 0.6401, 0.4897, 0.4796], ["O", 0.9051, 0.4829, 0.2162], ["O", 0.2825, 0.9092, 0.1379], ["O", 0.5681, 0.1861, 0.8081], ["Sr", 0.9624, 0.5623, 0.5972], ["O", 0.8218, 0.7601, 0.1928], ["O", 0.0996, 0.1274, 0.8822], ["Ca", 0.2267, 0.4782, 0.149], ["O", 0.5003, 0.7511, 0.161], ["O", 0.2461, 0.5547, 0.748], ["Sr", 0.8649, 0.9131, 0.7822], ["O", 0.4919, 0.1333, 0.0654], ["O", 0.8711, 0.9429, 0.3892], ["O", 0.0738, 0.4097, 0.0217], ["Sr", 0.7855, 0.574, 0.3573], ["O", 0.3122, 0.6204, 0.0658], ["Sr", 0.2133, 0.5404, 0.9279], ["Sr", 0.559, 0.1053, 0.3893], ["O", 0.9003, 0.4334, 0.4651]]}, "run_times": ["r²SCAN and HSE06 on the channel's crystal in our DFT code (8 atoms): 8 s on 16 vCPUs (Intel Xeon).", "melt and quench of the insulator on the channel with PET-MAD, 10 runs (280 atoms): 740 to 1,769 s each on 16 vCPUs (AMD EPYC, Intel Xeon).", "r²SCAN relaxation of the stack in our DFT code, 10 runs (376 atoms): 290 to 1,517 s each on 16 vCPUs (AMD EPYC, Intel Xeon).", "melt, quench and vibrations of the glass with PET-MAD, on its energy's gradient, 6 runs (100 atoms): 2,839 to 3,396 s each on 4 vCPUs (AMD EPYC).", "r²SCAN relaxation of the glass in our DFT code, 6 runs (100 atoms): 199 to 659 s each on 16 vCPUs (AMD EPYC, Intel Xeon).", "levels of the glass in our DFT code, once with HSE06 and twice with dielectric-dependent PBE0, 6 runs (100 atoms): 267 to 652 s each on 16 vCPUs (AMD EPYC, Intel Xeon)."]}